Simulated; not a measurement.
{"formula": "AuSbSe", "space_group": "Pc", "property": "electric field gradients and quadrupole couplings", "method": {"name": "r²SCAN+rVV10", "program": "dft", "known_error": "These runs use's own PAW data, which differ from the ground state's."}, "notes": ["The gradients are for atoms at rest. Vzz is the tensor's principal value of largest size. A coupling is the size of eQVzz/h, for the isotope's tabulated quadrupole moment Q (Stone, IAEA, INDC(NDS)-0833, 2021).", "Spin–orbit coupling is left out, which can move the gradients at and beside Au and Sb. In our tests it moved some heavy elements' by next to nothing, and Bi's in Bi₂Se₃ by over half.", "The remaining notes are on the crystal's structure and ground state.", "Without spin–orbit coupling, a narrow gap in r²SCAN+rVV10 of a compound of Sb, Te, Hg or Tl can be too wide as well as too narrow."], "caution": "The crystal's structure or ground state is in some doubt; see the notes after the results.", "structure": {"cell": {"a": 4.513, "b": 6.054, "c": 6.16, "beta": 112.04}, "sites": [["Au", "2a", 0, 0.2484, 0], ["Sb", "2a", 0.2379, 0.1441, 0.6781], ["Se", "2a", 0.8192, 0.3596, 0.3332]], "relaxed_in": "r²SCAN+rVV10", "starting_structure": "a calculated one from the Alexandria database"}, "values": {"sites": {"Au": {"Vzz_1e21_V_per_m2": 25.8, "asymmetry": 0.34, "Vzz_axis": "at 90° to its shortest bond (to Se)", "isotope": "197Au", "quadrupole_coupling_size_MHz": 341, "highest_NQR_line_MHz": 174}, "Sb": {"Vzz_1e21_V_per_m2": 26.7, "asymmetry": 0.68, "isotope": "121Sb", "quadrupole_coupling_size_MHz": 350, "highest_NQR_line_MHz": 97.6}, "Se": {"Vzz_1e21_V_per_m2": -15.5, "asymmetry": 0.61}}}, "ground_state": {"method": "r²SCAN+rVV10", "program": "dft", "energy_above_hull_meV_per_atom": 47, "magnetic_order": "none"}, "notes_on_the_results": {"notes": ["By Löwdin's projections in the DFT code, Au's d orbitals hold 9.56 electrons, and dxy + dx²−y² − (dxz + dyz)/2 − dz² is −0.26, with z along the axis of Vzz. These counts move charge from anions to cations, so they compare only between sites with like neighbours, and to about 0.03 electron. A positive imbalance makes Vzz more positive, but uneven p orbitals, which aren't counted, often outweigh it.", "The gradient at Au is less sure than the known error says. Those of linear gold(I) were 11 to 38% too small, and those of square-planar gold(III) up to 1.9 mm/s off, most of all where the measured one is near zero.", "The remaining notes are on the crystal's structure and ground state.", "Another structure of this formula, one built by analogy with a form of AuSbTe, in space group C2/c, lies 46 meV per atom below the crystal."]}, "run_times": {"this_property": ["r²SCAN+rVV10 single point with electric field gradients (6 atoms, 240 k-points): 47 s on 4 vCPUs (Intel Xeon).", "r²SCAN+rVV10 single point (6 atoms, 240 k-points): 32 s on 4 vCPUs (AMD EPYC).", "Together these used 5.3 vCPU-minutes."]}}